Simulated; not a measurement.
{"formula": "Cs2HgCdF6", "space_group": "Fm-3m", "property": "relaxed structure and formation energy", "method": {"name": "r²SCAN", "program": "dft", "known_error": "On oxides and halides in our tests, it missed measured formation enthalpies by 0.07 eV per atom and volumes by 1% on average. Its competing phases and elements may have used any of our builds. Put on one zero, their energies agreed within 0.13 meV per atom in nine of ten, but about one magnetic run in fifty ended in another state."}, "notes": ["A learned potential took the relaxation's first steps, and DFT finished it. No distortion of lower symmetry was looked for, except any that an order of spins or orbitals brings, so the crystal may be unstable against one.", "The values with spin–orbit coupling rest on a further run, with no atom moved. All the others leave it out.", "The hull is built from a list of measured and predicted phases of these elements, in the same method. Most of those were relaxed by a learned potential and then loosely by DFT, which in a few left the potential's cell as it was.", "The formation energy is relative to bcc Cs, solid Hg, hcp Cd and F₂ molecules.", "Our list of phases has no other structure of this formula, so none was compared.", "The gap of a halide in r²SCAN is typically 25 to 35% too narrow, by our tests."], "structure": {"cell": {"a": 9.06}, "sites": [["Cs", "8c", 0.25, 0.25, 0.25], ["Hg", "4a", 0, 0, 0], ["Cd", "4b", 0.5, 0.5, 0.5], ["F", "24e", 0.2544, 0, 0]], "relaxed_in": "r²SCAN", "before_relaxation": {"source": "a calculated one from the Alexandria database", "space_group": "Fm-3m", "cell": {"a": 9.228}, "sites": [["Cs", "8c", 0.25, 0.25, 0.25], ["Hg", "4a", 0, 0, 0], ["Cd", "4b", 0.5, 0.5, 0.5], ["F", "24e", 0.2543, 0, 0]]}}, "values": {"formation_energy_eV_per_atom": -2.465, "energy_above_hull_meV_per_atom": 1, "cohesive_energy_eV_per_atom": 3.28, "band_gap_eV": 2.45, "gap_is_direct": true, "least_direct_gap_eV": 2.45, "density_g_per_cm3": 6.19, "volume_Å3_per_atom": 18.59, "magnetic_order": "none", "formation_energy_with_spin_orbit_eV_per_atom": -2.459, "band_gap_with_spin_orbit_eV": 2.38, "least_direct_gap_with_spin_orbit_eV": 2.38, "dimensions_of_bonding": 3, "is_polar": false, "nearest_neighbours_Å": {"Cd–F": 2.23, "Hg–F": 2.3, "Cs–F": 3.2}, "neighbours": {"Cs": "12 F at 3.20 Å [CsF₁₂ cuboctahedron]", "Hg": "6 F at 2.30 Å [HgF₆ octahedron]", "Cd": "6 F at 2.23 Å [CdF₆ octahedron]", "F": "1 Cd at 2.23 Å, 1 Hg at 2.30 Å (Cd–F–Hg 180°) and 4 Cs at 3.20 Å"}, "shortest_distances_of_other_pairs_Å": {"Cs–Hg": 3.92, "Cs–Cd": 3.92}, "lowest_mixture_of_other_formulas": [{"formula": "CsCdF3", "space_group": "Pm-3m", "share_of_atoms": 0.5, "formation_energy_eV_per_atom": -2.729, "structure_is_from": "the Materials Project"}, {"formula": "CsHgF3", "space_group": "Pm-3m", "share_of_atoms": 0.5, "formation_energy_eV_per_atom": -2.203, "structure_is_from": "the Materials Project"}], "energy_above_that_mixture_meV_per_atom": 1}, "notes_on_the_results": {"notes": ["Through its 6 F, Hg shares corners with 6 Cd. Through its 6 F, Cd shares corners with 6 Hg. That count leaves out Cs.", "No moments survive from a start with parallel spins.", "The band gap is direct, at Γ."]}, "run_times": {"relaxation_and_ground_state": ["The learned potential PET-MAD, first guess at the structure, which DFT may not use (10 atoms): 9 s on 4 vCPUs (Intel Xeon).", "r²SCAN single point, 3 runs (10 atoms): from 3 s (3×3×3 k-mesh) to 11 s (4×4×4 k-mesh, spin-polarised) on 4 vCPUs (Intel Xeon), summing to 24 s.", "r²SCAN relaxation (10 atoms, 4×4×4 k-mesh, 3 steps): 5 s on 4 vCPUs (AMD EPYC).", "r²SCAN single point with band energies, 2 runs (10 atoms, 4×4×4 k-mesh): 4 s (bands at 2 k-points) and 12 s (bands at 32 k-points) on 4 vCPUs.", "r²SCAN+SOC single point with band energies (10 atoms, 3×3×3 k-mesh, bands at 5 k-points): 6 s on 4 vCPUs (Intel Xeon).", "Together these used 4.0 vCPU-minutes."]}}